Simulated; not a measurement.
{"formula": "Cr2NiRu", "space_group": "P4/mmm", "property": "orbital make-up of the electronic states", "method": {"name": "r²SCAN, with Löwdin's projections of the states", "program": "our DFT code", "known_error": "In our tests on 61 crystals, our DFT code and VASP agreed within 0.05 eV on a centre and 1 point on a share nine times in ten, but another choice of orbitals often changes a share by 10 to 60% of itself, and typically moves a centre by 0.1 eV, or by 0.3 for an early metal's d and 0.7 for a metal's p."}, "notes": ["Our DFT code projects the states on free atoms' orbitals, made orthogonal by Löwdin's method, and our own script averages over energy, so counts and shares are approximate.", "A shell's centre is the mean energy of the middle 80% of its filled states, over all its element's atoms, and its marks are the means around their 10% and 90% points. Its count includes its share of the bonds, so a formally empty shell has one too.", "Energies are from the Fermi level, and states are counted down to −12 eV, or −17 for Cr 3d. A shell may have gaps between its marks, so its centre is a mean and needn't be a level. Weight in a distant band can pull a mark far out, and the centre too.", "Densities of states are of both spins, and are converged to about 5%, except beside narrow peaks and in dips. Those at the Fermi level are averaged over about 0.1 eV, so beside a steep edge they take in its tail.", "The rest of the states lies in shells that aren't named, such as most elements' outer s, or in no orbital, as between the atoms. Most metals' empty p shells aren't projected on, so their neighbours' counts and shares take in part of that weight.", "The remaining notes are on the crystal's structure and ground state.", "r²SCAN puts the magnetic metals Cr, Fe and Co too low in energy beside many of their compounds, so one that has been made can seem unstable, most of all where that element is among its competing phases.", "r²SCAN can give a metal moments that are too large, or that the real one lacks, and can choose the wrong order."], "values": {"filled_shells": {"Cr 3d": {"electrons_per_atom": 5.0, "centre_eV": -2.09, "lower_mark_eV": -4.3, "upper_mark_eV": -0.4}, "Ni 3d": {"electrons_per_atom": 8.8, "centre_eV": -2.14, "lower_mark_eV": -3.8, "upper_mark_eV": -0.8}, "Ru 4d": {"electrons_per_atom": 7.4, "centre_eV": -2.81, "lower_mark_eV": -4.7, "upper_mark_eV": -0.6}}, "states_at_the_fermi_level_per_eV_per_atom": 1.08, "mean_states_per_eV_per_atom_in_ranges_from_the_fermi_level": {"−1.5 to 0 eV": 1.54, "−0.3 to 0 eV": 1.12, "0 to 0.3 eV": 0.91, "0 to 1.5 eV": 0.65}, "shares_at_the_fermi_level_percent": {"Cr 3d": 47, "Ru 4d": 25, "Ni 3d": 12, "the rest": 16}, "states_at_the_fermi_level_per_eV_per_atom_of_its_element": {"Cr 3d": 1.0, "Ni 3d": 0.51, "Ru 4d": 1.1}}, "structure": {"cell": {"a": 3.687, "c": 3.642}, "sites": [["Cr", "2e", 0, 0.5, 0.5], ["Ni", "1a", 0, 0, 0], ["Ru", "1c", 0.5, 0.5, 0]], "relaxed_in": "r²SCAN", "starting_structure": "a calculated one from the Alexandria database"}, "ground_state": {"method": "r²SCAN", "program": "our DFT code", "energy_above_hull_meV_per_atom": 90, "magnetic_order": "antiferromagnetic"}, "notes_on_the_results": {"notes": ["Within 1.5 eV of the Fermi level the density of states, per eV and atom and averaged over about 0.1 eV, is highest (2.11) at −1.00 eV. It stays above half of that from −2.78 to +0.03 eV, which reaches beyond those 1.5 eV. Within 1.5 eV of the Fermi level it is lowest (0.15) at +1.40 eV."]}, "run_times": {"this_property": ["Our DFT code, r²SCAN single point with density of states (4 atoms, 10×10×10 k-mesh, 18×18×18 k-mesh for the density of states, spin-polarised): 27 s on 16 vCPUs (AMD EPYC)."]}}